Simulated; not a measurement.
{"formula": "CsRbUCl6", "space_group": "P-31c", "property": "magnetic ordering temperature, exchange couplings and magnons", "method": {"name": "r²SCAN+U (U = 1 eV on uranium) fit to collinear orders' energies, with a classical Monte Carlo", "program": "The DFT code and UppASD 6.0.2", "known_error": "Our tests had too few crystals with such spins to give its error."}, "notes": ["These values belong to the calculated collinear order, which may well not be the real one, and another order would have others.", "The couplings are from the energies of collinear orders, with the relaxed crystal held. 9 runs were made, in cells of up to 36 atoms. The k-meshes have 9 to 18 points.", "The remaining notes are on the crystal's structure and ground state.", "The ground state's moments on uranium are the spins alone, without the orbital moments that spin–orbit coupling brings. The real moments on uranium, and their order, may be quite different, or they may vanish.", "In our tests on UO₂, CeO₂ and CeF₃, the gap in r²SCAN+U was about 1 to 3 eV too narrow (against the measured gaps in Chen and Kaltsoyannis, J. Phys. Chem. C 126, 11426, 2022; Lukens et al., Chemical Science, 2023; and Itoh et al., Journal of Luminescence, 2009).", "With spin–orbit coupling a gap in r²SCAN+U is usually too narrow, so it needn't be nearer the real one than the gap without.", "r²SCAN+U can choose the wrong magnetic order, or give one to a crystal that really has none."], "caution": "The crystal's structure or ground state is in some doubt; see the notes after the results.", "structure": {"cell": {"a": 8.295, "c": 11.505}, "sites": [["Cs", "2c", "1/3", "2/3", 0.25], ["Rb", "2b", 0, 0, 0], ["U", "2d", "2/3", "1/3", 0.25], ["Cl", "12i", 0.0784, 0.4005, 0.6185]], "relaxed_in": "r²SCAN+U (U = 1 eV on uranium)", "starting_structure": "a calculated one from the Alexandria database"}, "values": {"curie_temperature_K": null}, "ground_state": {"method": "r²SCAN+U", "program": "dft", "energy_above_hull_meV_per_atom": 39, "magnetic_order": "ferromagnetic", "kind_of_order_is_decided_in_this_method": false}, "notes_on_the_results": {"notes": ["Because of the f moments of U, none of the figures below is given as a value.", "They are fitted to E = −Σ J e·e over pairs of unit vectors, so a positive J favours parallel spins. There are 2 couplings, out to 8.3 Å, which take in those of longer bonds. Of the couplings, 1 is too small to tell from none, and taken as none. The fit misses the energies by 0.00 meV per spin, where those energies span 0.03 meV per spin. The spins are U 2.0 μB, by the orders' net moments. Spin–orbit coupling is left out, and the functional describes the f moments of U badly, so what follows may be far from the truth.", "No coupling reaches 0.01 meV, so its spins are as good as free, and there are no values.", "The remaining notes are on the crystal's structure and ground state.", "The magnetic order is undecided, since the lowest states are too close to rank with confidence. The spins lie 7.5 Å or more apart and hardly couple, so they would be paramagnetic at all but the lowest temperatures."]}, "run_times": {"this_property": ["r²SCAN+U single point, 2 runs (18 atoms, 18 k-points, spin-polarised): 65 to 96 s each on 4 vCPUs (Intel Xeon).", "r²SCAN+U single point, 7 runs (36 atoms, spin-polarised): from 34 s to 76 s (both of those: 9 k-points) on 16 vCPUs (Intel Xeon), summing to 6.1 min.", "Together these used 1.8 vCPU-hours."]}}